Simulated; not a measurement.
{"formula": "Ni3In", "space_group": "Pm-3m", "property": "plasma frequency and Fermi velocity", "method": {"name": "r²SCAN", "program": "The DFT code and BoltzTraP2 26.3.1", "known_error": "In our tests on 28 metals, its plasma frequencies missed the measured ones by 13% in the median and were mostly too high, most of all in the magnets Fe and FeSn, at 1.7 and 2.6 times the measured."}, "notes": ["BoltzTraP2 interpolated the bands from 146 irreducible k-points. The sums over the Fermi surface are at 300 K, without spin–orbit coupling. The plasma frequency is Drude's, unscreened. All electrons are taken to have one mean free path λ, which isn't calculated. Correlations that make electrons heavier are left out.", "These are the figures of the magnetic order that is given, and can change much with that order.", "The remaining notes are on the crystal's structure and ground state.", "A real form can lie above another if it is made at high pressure or temperature. DFT can also misrank two forms, as r²SCAN puts rutile above anatase, and hcp Co above bcc.", "r²SCAN can give a metal moments that are too large, or that the real one lacks, and can choose the wrong order."], "caution": "The crystal's structure or ground state is in some doubt; see the notes after the results.", "values": {"plasma_frequency_eV": 4.52, "rms_fermi_velocity_1e5_m_per_s": 3.93, "resistivity_times_mean_free_path_1e-16_ohm_m2": 11.4, "spin_polarisation_of_current_percent": 10}, "structure": {"cell": {"a": 3.699}, "sites": [["Ni", "3c", 0, 0.5, 0.5], ["In", "1a", 0, 0, 0]], "relaxed_in": "r²SCAN", "starting_structure": "a calculated one from the Materials Project"}, "ground_state": {"method": "r²SCAN", "program": "dft", "energy_above_hull_meV_per_atom": 71, "magnetic_order": "ferromagnetic"}, "notes_on_the_results": {"notes": ["The mean plasma frequency is 3.35 eV for the majority spin and 3.04 eV for the minority spin, which add in squares. In these sums the two spins have 0.11 and 0.53 states per eV and atom, with root-mean-square velocities of 6.88 and 2.91 × 10⁵ m/s. With one relaxation time, the current's spin polarisation is 10%, in favour of the majority spin.", "The remaining notes are on the crystal's structure and ground state.", "Another structure of this formula, one from the Materials Project in space group P6_3/mmc, lies 20 meV per atom below the crystal."]}, "run_times": {"this_property": ["r²SCAN single point with band energies, 3 runs (4 atoms, 4,394 k-points, spin-polarised): from 18 s (bands at 70 k-points) to 1.7 min (bands at 320 k-points) on 4 vCPUs, summing to 2.3 min.", "BoltzTraP2, band interpolation and Boltzmann transport, 2 runs (4 atoms, 10 bands): 16 s (70 irreducible k-points) and 16 s (146 irreducible k-points) on 4 vCPUs (Intel Xeon).", "Together these used 11 vCPU-minutes."]}}